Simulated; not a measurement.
{"formula": "CsSrTiI6", "space_group": "P1", "property": "Bader charges", "method": {"name": "r²SCAN+U+rVV10 (U = 1.4 eV on Ti), with Bader's analysis of the density", "program": "our DFT code", "known_error": "In our tests on over 100 crystals, our DFT code's and VASP's mean charges of an element differed by 0.01 e in the median, and by about 0.3 e at most, in perchlorates, where our DFT code's match a calculation with all the electrons."}, "notes": ["A Bader charge is not an oxidation state: in a salt it's usually smaller, and in an alloy it also counts how the atoms share the space.", "Our own script averages the atoms' charges, and gives any maximum of the density on a bond between two like atoms of a non-metal or metalloid to those atoms.", "The values leave out spin–orbit coupling.", "The remaining notes are on the crystal's structure and ground state.", "In our tests on five chlorides and bromides, the gap in r²SCAN with a U was up to 1.5 eV too narrow.", "r²SCAN+U+rVV10 can choose the wrong magnetic order, or give one to a crystal that really has none.", "A U can give moments to a compound with one d electron that really has none, as it does the metal SrVO₃, and VO₂, whose ions really pair.", "With a U, an order of the d orbitals can distort a crystal far more than it really does."], "caution": "The crystal's structure or ground state is in some doubt; see the notes after the results.", "structure": {"cell": {"a": 6.887, "b": 7.888, "c": 7.928, "alpha": 60.53, "beta": 89.4, "gamma": 89.48}, "sites": [["Cs", "1a", 0, 0, 0], ["Sr", "1a", 0.3617, 0.3347, 0.3287], ["Ti", "1a", 0.2747, 0.6717, 0.6633], ["I", "1a", 0.0249, 0.9962, 0.5423], ["I", "1a", 0.0265, 0.464, 0.9937], ["I", "1a", 0.027, 0.5474, 0.4627], ["I", "1a", 0.5033, 0.3357, 0.7314], ["I", "1a", 0.5055, 0.7365, 0.9184], ["I", "1a", 0.5058, 0.9252, 0.3327]], "relaxed_in": "r²SCAN+U+rVV10 (U = 1.4 eV on Ti)", "starting_structure": "a calculated one from the Alexandria database"}, "values": {"mean_charges_e": {"Cs": 0.83, "Sr": 1.57, "Ti": 1.66, "I": -0.67}, "mean_basin_volumes_Å3": {"Cs": 39.0, "Sr": 22.3, "Ti": 11.8, "I": 49.9}}, "ground_state": {"method": "r²SCAN+U+rVV10", "program": "our DFT code", "energy_above_hull_meV_per_atom": 61, "magnetic_order": "ferromagnetic", "kind_of_order_is_decided_in_this_method": false}, "notes_on_the_results": {"notes": ["The remaining notes are on the crystal's structure and ground state.", "The crystal's relaxation moved far from the starting structure.", "The crystal's relaxation began in space group P312 with 9 atoms in the primitive cell, and didn't keep that symmetry.", "The magnetic order is undecided, since the lowest states are too close to rank with confidence.", "The gap depends on the order: in r²SCAN+U+rVV10 and on the same k-points, another state, with opposed spins and no net moment, has a gap that is 0.09 eV wider."]}, "run_times": {"this_property": ["Our DFT code, r²SCAN+U+rVV10 single point with Bader charges (9 atoms, 120 k-points, spin-polarised): 97 s on 16 vCPUs (Intel Xeon)."]}}